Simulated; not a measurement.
{"formula": "Fe2Rh5Ir2", "space_group": "P-1", "property": "plasma frequency and Fermi velocity", "method": {"name": "r²SCAN", "program": "The DFT code and BoltzTraP2 26.3.1", "known_error": "In our tests on 28 metals, its plasma frequencies missed the measured ones by 13% in the median and were mostly too high, most of all in the magnets Fe and FeSn, at 1.7 and 2.6 times the measured."}, "notes": ["BoltzTraP2 interpolated the bands from 10804 irreducible k-points. The sums over the Fermi surface are at 300 K, without spin–orbit coupling. The plasma frequency is Drude's, unscreened. All electrons are taken to have one mean free path λ, which isn't calculated. Correlations that make electrons heavier are left out.", "These are the figures of the magnetic order that is given, and can change much with that order.", "The remaining notes are on the crystal's structure and ground state.", "r²SCAN puts the magnetic metals Cr, Fe and Co too low in energy beside many of their compounds, so one that has been made can seem unstable, most of all where that element is among its competing phases.", "r²SCAN can give a metal moments that are too large, or that the real one lacks, and can choose the wrong order."], "caution": "Some of these results are doubtful; see the notes after them.", "values": {"plasma_frequency_eV": 2.93, "rms_fermi_velocity_1e5_m_per_s": 2.08, "resistivity_times_mean_free_path_1e-16_ohm_m2": 13.1, "lowest_plasma_frequency_eV": 2.71, "highest_plasma_frequency_eV": 3.23, "resistivity_times_mean_free_path_along_best_axis_1e-16_ohm_m2": 11.5, "resistivity_times_mean_free_path_along_worst_axis_1e-16_ohm_m2": 14.3}, "structure": {"cell": {"a": 4.627, "b": 4.63, "c": 6.013, "alpha": 74.96, "beta": 82.37, "gamma": 80.77}, "sites": [["Fe", "2i", 0.3289, 0.6689, 0.3306], ["Rh", "1a", 0, 0, 0], ["Rh", "2i", 0.1156, 0.5538, 0.7704], ["Rh", "2i", 0.4448, 0.2225, 0.1141], ["Ir", "2i", 0.2268, 0.1119, 0.5558]], "relaxed_in": "r²SCAN", "starting_structure": "a calculated one from the Alexandria database"}, "ground_state": {"method": "r²SCAN", "program": "dft", "energy_above_hull_meV_per_atom": 65, "magnetic_order": "antiferromagnetic"}, "notes_on_the_results": {"notes": ["The plasma frequency is 3.23 eV at 12° from [1−11], 2.83 at 22° from [11−1] and 2.71 at 7° from [011], with a root mean square of 2.93. On their own k-mesh, these sums have 1.03 states per eV and atom at the Fermi level.", "The resistivity times λ is 11.5 × 10⁻¹⁶ Ω m² at 17° from [1−11], 13.7 at 7° from [10−1] and 14.3 at 18° from [111], with a harmonic mean of 13.1.", "These figures aren't quite converged: between the two densest k-meshes that were used, the lowest, the middle and the highest plasma frequency differ by 0.08, 0.08 and 0.14 eV, and their root mean square by 3%."]}, "run_times": {"this_property": ["r²SCAN single point with band energies, 57 runs (18 atoms, 432 k-points, spin-polarised): from 83 s (bands at 318 k-points) to 2.7 min (bands at 319 k-points) on 16 vCPUs (AMD EPYC), summing to 1.9 h.", "BoltzTraP2, band interpolation and Boltzmann transport, 3 runs (18 atoms, 28 bands): from 5 s (170 irreducible k-points) to 17 s (1,262 irreducible k-points) on 4 vCPUs (AMD EPYC), summing to 31 s.", "BoltzTraP2, band interpolation and Boltzmann transport, 2 runs (18 atoms, 28 bands): 61 s (3,830 irreducible k-points) and 6.7 min (10,804 irreducible k-points) on 32 vCPUs (AMD EPYC).", "Together these used 35 vCPU-hours."]}}